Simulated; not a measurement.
{"formula": "RbGaCr2O8", "space_group": "C2/m", "property": "point defect", "of": {"defect": "Er on Rb's site"}, "method": {"name": "r²SCAN supercell at one k-point, searched from several starting structures in PBEsol, corrected for its size, and set against HSE06's band edges, with the 4f electrons of Er held in the core, as many as Er³⁺ has", "program": "VASP 6.6.1, with our DFT code for the band edges and the permittivity, and pydefect 0.10.1 for the correction", "known_error": "This sort of defect wasn't checked systematically, but donors' levels deeper than 0.1 eV were 0.4 eV from measured ones on average, and anion vacancies' 0.6 eV; any level at which the 4f shell of Er gains or loses an electron is missing, and so is any charge that needs one; formation energies were 0.5 eV off for Schottky and Frenkel pairs, nearly all in halides, and a like calculation of neutral oxygen vacancies was 0.8 eV off."}, "notes": ["Charges from +2 to −2 were calculated, in a supercell of 48 atoms whose images lie 9.7 Å apart. There, at one mean-value k-point, away from Γ, VASP relaxed 22 defect structures with PBEsol, and then, with r²SCAN, the best at each charge that the defect held. A relaxation stops, often at its first step in the second functional, once it is predicted to gain under 4 meV more in the first or 8 meV in the second, and that gain is counted. One that runs out of steps may have up to 50 meV left. The size correction (after Kumagai and Oba) uses a static permittivity of 5.4 to 9.1 by axis.", "Each charge's spin was chosen at a k-point that splits degenerate levels, and in PBEsol unless another came close there, so a higher one may be the true one. Only the nearest neighbours are listed, so longer bonds may be left out.", "The remaining notes are on the crystal's structure and ground state.", "In a chromate or an alkali metal's vanadate, the gap in r²SCAN can be too wide, as four were by 15 to 23% in our tests."], "caution": "Some of these results are doubtful; see the notes after them.", "values": {"stable_charges": null, "transition_levels": null, "formation_energy_with_fermi_level_at_valence_band_top_eV": null, "formation_energy_with_fermi_level_in_mid_gap_eV": null}, "structure": {"cell": {"a": 8.59, "b": 5.442, "c": 8.035, "beta": 95.94}, "sites": [["Rb", "2a", 0, 0, 0], ["Ga", "2c", 0, 0, 0.5], ["Cr", "4i", 0.3771, 0, 0.695], ["O", "4i", 0.2278, 0, 0.5518], ["O", "4i", 0.3231, 0, 0.8794], ["O", "8j", 0.0159, 0.2491, 0.327]], "relaxed_in": "r²SCAN", "starting_structure": "a calculated one from the Materials Cloud three-dimensional crystals database, as copied in the data set Massive Atomic Diversity"}, "ground_state": {"method": "r²SCAN", "program": "our DFT code", "energy_above_hull_meV_per_atom": 0, "magnetic_order": "none"}, "notes_on_the_results": {"notes": ["The band edges are HSE06's, by our DFT code, 3.8 eV apart. Aligned by the mean electrostatic potential, HSE06's valence-band top lies 0.67 eV below r²SCAN's, and its conduction-band bottom 0.44 eV above r²SCAN's, whose gap is 2.65 eV with the supercell's settings. Unless it is said below, a deep level stays put while those edges move, so its depth changes by that edge's shift.", "The defect's levels aren't settled, since at a charge of +2 and −2 the whole cell rearranged. Started from the same rearrangement, the perfect supercell gains nothing that matters in PBEsol, so the rearrangement is the defect's own, and reaches too far for this cell.", "The study goes on without counting those runs of the defect, so none of the numbers below is settled. As the Fermi level rises through the gap, the defect's charge goes from +2 to +1, then 0, then −1. (+2/+1) lies 1.87 eV above the valence-band top and 1.90 eV below the conduction-band bottom. (+1/0) lies 2.58 eV above the valence-band top and 1.19 eV below the conduction-band bottom. (0/−1) lies 3.22 eV above the valence-band top and 0.55 eV below the conduction-band bottom.", "At a charge of +2, it has 6 O at 2.18 to 3.04 Å, where Rb had 10 O at 2.95 to 3.22 Å (of which 4 O are now 3.74 to 4.27 Å away), and lies 1.1 Å off the site. At a charge of +1, with one unpaired electron and 82% of the atoms' spin on one Cr, it has 5 O at 2.08 to 2.45 Å, where Rb had 10 O at 2.95 to 3.22 Å (of which 5 O are now 3.38 to 4.56 Å away), and lies 1.2 Å off the site. At a charge of 0, with two unpaired electrons and 81% of the atoms' spin on two Cr, it has 5 O at 2.11 to 2.34 Å, where Rb had 10 O at 2.95 to 3.22 Å (of which 5 O are now 3.46 to 4.65 Å away), and lies 1.3 Å off the site. At a charge of −1, with three unpaired electrons and 78% of the atoms' spin on three Cr, it has 5 O at 2.12 to 2.36 Å, where Rb had 10 O at 2.95 to 3.22 Å (of which 5 O are now 3.46 to 4.71 Å away), and lies 1.3 Å off the site.", "Formation energy, not settled: 2.87 eV with the Fermi level in mid-gap (−0.87 eV at the valence-band top and 3.02 eV at the conduction-band bottom), with chemical potentials, counted from the elements at 0 K, of −9.79 eV for Er and −3.66 eV for Rb, in equilibrium with solid Ga₂O₃ from the Materials Project, solid Rb₂Cr₂O₇ from the Materials Project, solid RbCr₃O₈ from the Materials Project and solid RbErCr₂O₈ from Alexandria. By these energies the crystal can't form from O₂ at 1000 K and 1 bar (−1.10 eV for O), so the growth that needs the least of that gas is taken, whether or not it is the best. Where the energy is below zero, the defect would form until it had moved the Fermi level.", "At a charge of +2 the defect can capture an electron from the conduction-band bottom, which frees 1.90 eV. Its luminescence isn't settled, since its levels aren't, so these numbers are only for information. The atoms then move, by 4.4 amu^½ Å in mass-weighted distance, and give 0.66 eV to phonons, so the emission peaks at 1.24 eV. Of that relaxation, 0.29 eV is the correction for the cell's size, mostly for the ions' polarisation beyond it. The motion and its forces are only those within the cell. By the forces that set off that motion, the phonons' mean energy is 52 meV, and so the Huang–Rhys factor is 13. That makes the band 0.44 eV wide at half its height in the cold, and 0.50 eV at 300 K. The two states' parabolas cross 0.58 eV up, which is the classical barrier to capture without light. Any error in HSE06's gap passes into these energies.", "At a charge of +2, 0 and −2 at least one starting structure didn't settle, or rearranged the whole cell, and is left out. The 4f electrons of Er are held in the core, so any band edge, level or trapping that they would bring is left out.", "These further numbers aren't settled. Another state at a charge of +2 isn't counted, since the whole cell rearranged. If it is counted, then by r²SCAN's own states, at +2, +1, 0, −1 and −2, (+2/0) lies 1.11 eV below the conduction-band bottom. The formation energy in mid-gap is then 2.03 eV, under the conditions of growth that favour the defect most."]}, "run_times": {"this_property": ["Our DFT code, r²SCAN single point (12 atoms, 48 k-points): 9 s on 4 vCPUs (Intel Xeon).", "Our DFT code, HSE06 single point with band energies (12 atoms, 63 k-points, bands at 5 k-points): 86 s on 16 vCPUs (AMD EPYC).", "Our DFT code, r²SCAN single point with band energies (12 atoms, 108 k-points, bands at 4 k-points): 12 s on 4 vCPUs (Intel Xeon).", "Our DFT code, r²SCAN DFPT Γ-point phonons, permittivity and Born charges with their ground state (12 atoms, 96 k-points, further k-points of its own for the field's response): 29 s on 16 vCPUs (AMD EPYC).", "pydefect, finite-size charge corrections, 23 runs: 2 to 3 s each on 4 vCPUs (AMD EPYC), summing to 47 s.", "Its runs, timed or not, include those on the perfect crystal, and any on an element, but not those behind its hull of competing phases."]}}